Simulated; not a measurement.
{"film": "Ir", "face": "Ir(100)", "precursor": "Ir(MeCp)(chd)", "co_reactants": ["CH3OH"], "abbreviations": {"MeCpH": "1-methylcyclopentadiene, C6H8", "MeCp": "methylcyclopentadienyl, C6H7", "chd": "1,3-cyclohexadiene, C6H8", "C6H6": "benzene, C6H6"}, "about": "A calculated cycle of thermal atomic layer deposition (ALD), in growth on one face of the film itself, so it says nothing of nucleation on another material. Its values are calculated, and use a measurement only where they say so. The precursor and the process may never have been tried, and volatility wasn't calculated. * marks an adsorbed species, (g) a gas and (s) a solid. Formulas show which atoms are joined, and no multiple bonds.", "caveat": "In rev-vdW-DF2's tests of this slab with Cl, CO and an adatom, a finer k-mesh than the energies' moved an energy of adsorption by up to 0.009 eV (0.5%), a wider cell (where the site was the same) by 0.02 eV (0.9%), and more held layers by 0.06 eV (3.3%), where the percentages are of those energies' mean size. This face is as it was cut. A real clean Ir(100) takes on a denser, nearly hexagonal top layer, which many adsorbates undo, and which wasn't calculated.", "series": ["Thermal ALD on Ir(100) with CH3OH, in which the metal's precursor changes", "Thermal ALD on Ir(100) from Ir(MeCp)(chd), in which the co-reactant changes", "Thermal ALD from Ir(MeCp)(chd) and CH3OH, in which the film or its face changes"], "conditions": "Ir(MeCp)(chd) at 10 Pa for 2 s, then CH3OH at 100 Pa for 10 s, each followed by 5 s in vacuum.", "method": {"slab": "The slab was cut from the crystal at rev-vdW-DF2's lattice (a = 3.859 Å), and is 7.7 Å thick, with its lowest 60% of atoms held. In rev-vdW-DF2 its surface energy is 22% above that of the lowest face that was tried, (111).", "dft": "Plane-wave PAW DFT in our DFT code. Each adsorbed fragment and each step was calculated alone on a slab about 11 to 14 Å wide. Learned potentials proposed poses and paths, and rev-vdW-DF2 gave the structures and the adsorbates' harmonic vibrations. r²SCAN+rVV10, optB88-vdW and RPBE are single points on those. optB88-vdW is close kin to rev-vdW-DF2, so their agreement shows little. RPBE has no dispersion, and can leave a molecule unbound on those structures, which acts as a false barrier to its landing, so its kinetics means little for bulky precursors.", "network": "The steps were listed by rule: the loss of each ligand, the scissions of small fragments, chosen transfers of H and of ligands, and the ways to volatile products. A step outside that list may be faster. A metal complex or silane that any of our cycles doses is taken only in the pose in which it lands, even where a step makes it on the face. Some have a form that is lower by 0.2 to about 2 eV, so such a step can be far too slow. A larger ligand breaks down only by the one or two routes that a rough search with the learned potential PET-MAD found easiest, and takes H in one order. That choice matters: for one Ru precursor, adding other cycles' carbon fragments cut the growth 7 to 600 times, and the precursor's own deposition thousands of times.", "rates": "Harmonic transition-state theory, on the adsorbates' own modes less a saddle's lowest, with those under 50 cm⁻¹ raised to that, and ideal gases with their full entropy. There's no tunnelling, and equivalent paths count once. Diffusion and a molecule's landing in its adsorbed state are assumed to have no barrier. An atom joins or leaves a solid, with no barrier, as a bare adatom. On a flat face a lone one usually lies well above the solid, so the last ligand may leave more easily at a real step or island. A metal atom can also do so with one of the face's O, as at a kink, and in a further run with one halogen. Either can give etching, which may or may not be real. Where DFT's layers of a compound film's own elements, or of Al or Zn, gather into islands, atoms also pass straight between those and the solids, which can speed etching as well as growth, though a step's values are a lone adatom's. Other atoms first have to leave theirs.", "simulation": "Our own mean-field rate equations, with 15 sites a nm² and nothing fitted to measurements, ran from the clean face for up to 100 cycles. Residues can go on building up for thousands, so even a growth that isn't marked as still changing may later fall, or stop. By-products never return, one with a metal, Si or B but no C or H leaves no faster than its vapour pressure in that functional allows (where it isn't also a reactant, and the calculated solids and 100 Pa of O2 can make it up; RPBE's is often many powers of ten above the others', and can give false etching), and the face keeps its structure. In a cycle, residues stay on top and block the face, and a solid that their chemical potentials favour is only noted. The precursor was also run by itself, on the steps that all its cycles on this face share, and once more with its metal's carbides, nitrides, oxides and phosphides free to grow and one atomic layer of the film within reach. Any carbon of its own can also become graphite, with no barrier, in a third such run, and in no other. In those three its own O, and its N except on a nitride, are crowded as its other fragments are. No other solid has a surface of its own, so the model can miss the growth of an oxide that ends a real window. The cycles ended sooner only where they repeated exactly, or were very slow to integrate. Any others are marked as still changing if their deposit varied by over 5% plus 0.005 atoms a nm² in the last 30, unless they swing. A swing's mean can depend on the time steps. Bare foreign adatoms that are under 1e-20 a site name no solid, unless the face also holds islands of them, or bare carbon chains.", "crowding": "A fragment's binding weakens as in DFT's layers of it, or of one with the same two or more atoms other than H, and steeply beyond the densest, which a small cell can make too sharp for a large ligand. Any other, and NH3, is raised by the layer's spreading pressure times its van der Waals footprint, and if it's volatile by at most its binding. Any attraction in DFT's layers is left out, unless single atoms gather into islands. A gas with a calculated vapour pressure counts as volatile above 1e-4 Pa, a sharp switch that can itself start or stop the growth. Only this cycle's own layers lend their curves, so another cycle on this face may crowd the same fragment differently. A molecule that may lie on top of the layer takes almost no room, so one that evaporates slowly can pile up past a layer. A metal complex's saddle is raised as its reactants are, and any other by the mean of its two sides. There are no hydrogen bonds between unlike species, so NH3 and H2O are hindered too much. In 5678 of our rev-vdW-DF2 calculations of a fragment or a saddle in a layer of another, made after this rule was chosen, the mean rise was 0.52 eV, and 0.80 eV by this rule, whose mean error was 0.50 eV (77% of the rises' mean size). 40% of those layers were of O, CO, Cl or F, and 75% on pure metals. A full layer can jam, since a step's products need their whole size in it, which can give a false lack of growth. Growth can be very sensitive to those sizes: making one residue 7% smaller cut one cycle's a hundredfold, and giving fragments that differ only in H their own sizes, in place of one, moved some onsets by over 200 K, in several functionals alike. The model also assumes that H crowds only H, that bare metal atoms crowd only each other, that a co-reactant's own O, N, halogen, Si, B, Al or Zn species crowd only each other (but for O beside a halide or oxide precursor), and that all the rest crowd each other. In DFT's layers those groups do crowd each other. The assumption stands in for a real layer's defects and for reactions on top of it, so the groups' amounts can add up to more than a real face holds. One further run has a single group. Where a layer was calculated in two cells, and its lone fragment binds more strongly in the wider one than in the narrower, that gain is left out, as is any smaller repulsion."}, "checks_against_measurements": ["This model missed our pass mark against published processes (70% of each outcome right, and temperatures within 50 K, better than guessing their median and 75% in order). So did an earlier version, whose cases guided its changes. It ran at its own doses, on flat faces, and is fitted to no case, but wasn't built blind to any. Growth counted, self-limited or not, at any temperature that the paper tried, unless one foreign solid stayed favoured. The figures are rev-vdW-DF2's. Its new cases are too few for a pass. Of 6 processes that grew the metal, it grew it in 3, but all of those are just old cases with one more dose. In 6 that grew an oxide or a nitride, it grew no metal, but nothing else either. For 7 precursors, its temperatures of decomposition were a mean 219 K from the published ones (42% of the absolute temperature; +162 K with its sign), or 120 K (23%; +40 K) if their carbon can become graphite, against 85 K for guessing their median. Many of the published ones are only upper bounds, and one is disputed. On the old cases, which are no test of the changes, it grew the metal in 19 of the 24 that did (RPBE in 4, and rev-vdW-DF2 in 2 if every adsorbate crowds every other), and wrongly in 3 of the 11 that didn't. It was off by 78 K (16%; +58 K) in 18 lowest reported temperatures of growth, against 47 K for guessing, and by 267 K (50%; +255 K) in 8 of decomposition, or 126 K (24%; +37 K) with graphite, against 86 K. Temperatures outside 50 to 650 °C count as those ends, and without graphite 9 of the 15 precursors didn't decompose below 650 °C. Most of the processes that grew the metal burn the ligands of Ru, Rh or Ir, and none confirms the model's growth from a chloride, or of a silicide or an aluminide.", "The model also missed our pass mark on published processes for Co, Cu, Ni, Pt, W and four nitrides, with no silicide or aluminide among them. They were listed beforehand, but the model was then changed after runs on closely related cycles, and a few weren't calculated. In rev-vdW-DF2 it grew the metal in 13 of 15 that did (7 if every adsorbate crowds every other, and 4 in RPBE), though two of those were only a Cu precursor's own decomposition. The count stayed at 13 until more of nitrogen's steps were added, which made it 14, but that came after these results had been seen, so the gain is no test. It grew the metal in just 2 of 12 more that had been set aside as poorer tests. It grew a conducting nitride in 2 of 10 that did, and only from 450 °C. Of 28 that gave an oxide, another nitride or nothing, it wrongly grew the conductor in 11 (4 with that crowding), and nothing in 14. With O₂ or O₃ as the only co-reactant, all 12 processes of Co, Cu, Ni and W really gave oxides, but it gave the metal in 7. It was off by a mean 122 K (23% of the absolute temperature; +89 K with its sign) in 11 lowest reported temperatures of growth, most of all on the nitrides, against 79 K for guessing their median. In 11 temperatures of decomposition, many only bounds and none on Cu or Ni, it was off by 264 K (51%; +264 K), or 135 K (26%; +84 K) with graphite, against 66 K. Those figures count as 650 °C the 2 that didn't grow below that, and the 7 that didn't decompose (1 with graphite).", "Against the tabulated enthalpies of 26 whole reactions of 12 precursors (halides, carbonyls and RuO₄), for each molecule of precursor, the mean absolute error was 1.57 eV (47% of the mean size) in rev-vdW-DF2, 1.59 (47%) in r²SCAN+rVV10, 1.94 (57%) in optB88-vdW and 1.76 (52%) in RPBE. Every one was too far uphill in every method, so the methods' spread doesn't show this error. VASP repeated three of them in all but RPBE, and was a further 0.05 to 0.36 eV uphill (2% to 13% of the error). In rev-vdW-DF2, 93 differences between them of over 0.3 eV (5.1 on average) were 15% off, and 95% had the right sign. So rev-vdW-DF2 missed our pass mark (0.5 eV and 15%). For 3 that burn two precursors' ligands, the mean absolute error was 5.53 eV (8.9% of the mean size) in rev-vdW-DF2, 4.46 (7.1%) in r²SCAN+rVV10, 5.67 (9.1%) in optB88-vdW and 4.88 (7.8%) in RPBE. So rev-vdW-DF2 missed our pass mark (the same).", "Against 15 barriers of small molecules on Ru, Rh, Ir and NiAl, derived from measurements (three are those of functionals that match molecular beams, one of them RPBE), the mean absolute error was 0.41 eV (46% of the mean size) in rev-vdW-DF2, 0.50 (55%) in r²SCAN+rVV10, 0.35 (39%) in optB88-vdW and 0.16 (18%) in RPBE. On average rev-vdW-DF2 put the 7 from the gas 0.56 eV (77%) too low, the 5 splittings on the surface 0.29 eV (31%) too low and the 3 recombinations 0.28 eV (22%) too high. In rev-vdW-DF2, 29 differences between them of over 0.2 eV (0.87 on average) were 58% off, and 86% had the right sign. So rev-vdW-DF2 missed our pass mark (0.2 eV and 25%, with differences under 50% off and 85% right in sign). RPBE met it. Trends between faces are barely tested. No measured case had a halogen, a precursor or a large ligand, or was on Mo or a silicide.", "Against 9 binding energies of H, O and small molecules on Ru, Rh and Ir, derived from measurements, the mean absolute error was 0.33 eV (29% of the mean size) in rev-vdW-DF2, 0.49 (43%) in r²SCAN+rVV10, 0.33 (29%) in optB88-vdW and 0.29 (25%) in RPBE. In rev-vdW-DF2, all of them were too strong. RPBE's error is mostly that of NH₃ and two alkanes, which it binds too weakly or not at all. In rev-vdW-DF2, 7 differences between them of over 0.2 eV (0.61 on average) were 25% off, and 100% had the right sign. So rev-vdW-DF2 missed our pass mark (0.2 eV and 25%, with differences under 50% off and 85% right in sign). Trends between faces are barely tested. No measured case had a halogen, a precursor or a large ligand, or was on Mo or a compound."], "this_network": {"fragments": 87, "steps": {"with a saddle": 114, "with an estimated top": 2, "dropped, since a fragment of theirs falls apart by itself": 1, "left out for want of a value": 2}, "layers": 12, "left_out": ["Ir(MeCp)(chd)* → Ir(MeCp)* + chd*", "C2H5* → CH3* + CH2*"]}, "how_steps_are_given": "Each functional's list is the reaction energy and the barrier (electronic, in eV), and log10 of the rate constant per second at 200, 300 and 400 °C. All are for the bare face, and count from reactants that lie apart, so crowding changes them. A rate is the constant times each reactant's coverage, and a landing's is for one site at its dose's pressure. The bonds and the prefactor are rev-vdW-DF2's, and the prefactor goes with the electronic barrier at 300 °C. The lists of fastest steps rank only scissions, chosen transfers and desorption, and not additions or most other reverse steps, which may be faster.", "cycle": {"simulation": "rev-vdW-DF2's at 650 °C", "outcome": "self-limited growth, with solid C favoured", "its last cycle's balance for each Ir atom, to two figures, without traces but with side reactions, which an endless supply of gas can make huge": "Ir(MeCp)(chd)(g) + 36 CH3OH(g) → Ir(s) + 0.92 cyclo[C(CH2)CHCHCHCH](g) + C6H6(g) + 24 HCHO(g) + 0.23 C2H2(g) + 12 CO(g) + 49 H2(g)", "route": "One closed route along that cycle's net flows, for one unit of Ir. Others run beside it, so its net reaction needn't be the balance. On balance this route takes up no CH3OH.", "net": {"reaction": "Ir(MeCp)(chd)(g) → Ir(s) + cyclo[C(CH2)CHCHCHCH](g) + C6H6(g) + 3/2 H2(g)", "electronic energy, and free energy at 200, 300 and 400 °C with each gas at 1 bar, in eV": {"rev-vdW-DF2": [0.63, -1.46, -1.81, -2.17], "r²SCAN+rVV10": [0.91, -1.17, -1.53, -1.89], "optB88-vdW": [0.46, -1.62, -1.98, -2.34], "RPBE": [0.41, -1.67, -2.03, -2.39]}, "agreement": "The functionals agree on the sign at 300 °C, where they differ by up to 0.50 eV, or 27% of its mean size.", "by_other_methods": {"about": "Enthalpy at 298 K, partly from measurement. The gases and the solid's free atoms are in each method, in Gaussians, with rev-vdW-DF2's vibrations. The atoms condense by their elements' measured enthalpies of sublimation (CRC Handbook, 2000), and a compound forms from its elements in rev-vdW-DF2. It has no spin–orbit coupling, whose lowering of a heavy atom would put deposition further downhill. No rate or simulation uses it. Against the tabulated enthalpies of 12 reductions of gaseous halides and oxides by H₂, the mean absolute error was 0.46 eV (20% of the mean size) in ωB97M-V, 0.55 (23%) in ωB97M(2) and 0.35 (15%) in CCSD(T). So ωB97M-V missed our pass mark (0.5 eV and 15%). On the 26 reactions by which the slabs' methods were checked, the mean absolute error was 0.72 eV (21% of the mean size) in ωB97M-V, 0.85 (25%) in ωB97M(2) and 0.32 (9.4%) in CCSD(T). On the 3 that burn ligands, the mean absolute error was 1.68 eV (2.7% of the mean size) in ωB97M-V, 1.68 (2.7%) in ωB97M(2) and 0.32 (2.1%) in CCSD(T) (on the 1 that gave a value). No scored case had Rh or Ir.", "enthalpy_at_25_°C_eV": {"CCSD(T)": 1.07, "ωB97M-V": 0.89, "ωB97M(2)": 1.73}}}, "doses": [{"dose": "Ir(MeCp)(chd)", "sum": "Ir(MeCp)(chd)(g) → Ir(s) + cyclo[C(CH2)CHCHCHCH](g) + C6H6(g) + 3/2 H2(g)", "steps": [{"step": "Ir(MeCp)(chd)(g) → Ir(MeCp)(chd)*", "rev-vdW-DF2": [-4.62, 0.0, 3.6, 3.6, 3.6], "r²SCAN+rVV10": [-5.21, 0.0, 3.6, 3.6, 3.6], "optB88-vdW": [-4.53, 0.0, 3.6, 3.6, 3.6], "RPBE": [-1.92, 0.0, 3.6, 3.6, 3.6]}, {"step": "Ir(MeCp)(chd)* → Ir(chd)* + (MeCp)*", "rev-vdW-DF2": [-1.13, 6.4, 7.7, 8.5], "r²SCAN+rVV10": [-1.21, 0.65, 6.6, 7.8, 8.7], "optB88-vdW": [-1.16, 0.59, 7.3, 8.4, 9.2], "RPBE": [-1.43, 0.43, 8.9, 9.7, 10.3], "bonds_at_the_saddle": "Ir–C 3.27 Å", "log10_prefactor": 13.5}, {"step": "Ir(chd)* → Ir(cyclo[CH2CHCHCHCHCH])* + H*", "rev-vdW-DF2": [-0.42, 0.44, 8.8, 9.3, 9.6], "r²SCAN+rVV10": [-0.53, 0.36, 9.7, 10.0, 10.2], "optB88-vdW": [-0.35, 0.57, 7.5, 8.2, 8.7], "RPBE": [-0.26, 1.09, 1.8, 3.5, 4.7], "bonds_at_the_saddle": "C–H 1.59 Å", "log10_prefactor": 13.1}, {"step": "Ir(cyclo[CH2CHCHCHCHCH])* → Ir* + cyclo[CH2CHCHCHCHCH]*", "rev-vdW-DF2": [-0.63, 5.5, 6.6, 7.4], "r²SCAN+rVV10": [-0.69, 0.57, 6.7, 7.5, 8.2], "optB88-vdW": [-0.6, 0.75, 4.7, 5.9, 6.8], "RPBE": [0.01, 1.45, -2.8, -0.2, 1.5], "bonds_at_the_saddle": "Ir–C 3.10 Å", "log10_prefactor": 12.5}, {"step": "cyclo[CH2CHCHCHCHCH]* → C6H6* + H*", "rev-vdW-DF2": [0.59, 7.9, 8.9, 9.6], "r²SCAN+rVV10": [-0.79, 0.56, 8.3, 9.2, 9.8], "optB88-vdW": [-0.61, 7.1, 8.2, 9.0], "RPBE": [-0.57, 0.66, 7.2, 8.3, 9.0], "bonds_at_the_saddle": "C–H 1.33 Å", "log10_prefactor": 14.1}, {"step": "(MeCp)* → cyclo[C(CH2)CHCHCHCH]* + H*", "rev-vdW-DF2": [-0.45, 0.55, 7.6, 8.5, 9.1], "r²SCAN+rVV10": [-0.57, 0.52, 8.0, 8.8, 9.3], "optB88-vdW": [-0.39, 0.62, 6.8, 7.8, 8.5], "RPBE": [-0.3, 6.3, 7.4, 8.2], "bonds_at_the_saddle": "C–H 1.31 Å", "log10_prefactor": 13.3}, {"step": "cyclo[C(CH2)CHCHCHCH]* → cyclo[C(CH2)CHCHCHCH](g)", "rev-vdW-DF2": [4.34, 4.34, -26.9, -18.9, -13.3], "r²SCAN+rVV10": [4.88, 4.88, -32.6, -23.6, -17.3], "optB88-vdW": [4.14, 4.14, -24.7, -17.1, -11.8], "RPBE": [2.64, 2.64, -8.7, -3.9, -0.6], "log10_prefactor": 19.3}, {"step": "C6H6* → C6H6(g)", "rev-vdW-DF2": [3.11, 3.11, -15.5, -9.8, -5.8], "r²SCAN+rVV10": [3.58, 3.58, -20.5, -13.9, -9.3], "optB88-vdW": [2.9, 2.9, -13.3, -8.0, -4.3], "RPBE": [1.42, 1.42, 2.5, 5.0, 6.8], "log10_prefactor": 17.5}, {"step": "2 H* → H2*, with no saddle by assumption", "times": "3/2", "note": "Many starts of H2* fell apart as they relaxed on the learned potential PET-MAD, so the simulation lets it split and rejoin with no saddle, beside any path that has one. DFT didn't test that.", "reaction_energy_eV": {"rev-vdW-DF2": 1.24, "r²SCAN+rVV10": 1.51, "optB88-vdW": 1.13, "RPBE": 1.04}}, {"step": "H2* → H2(g)", "times": "3/2", "rev-vdW-DF2": [0.05, 0.05, 11.7, 11.6, 11.6], "r²SCAN+rVV10": [0.07, 0.07, 11.5, 11.5, 11.4], "optB88-vdW": [0.06, 0.06, 11.5, 11.5, 11.5], "RPBE": [-0.03, 0.0, 12.6, 12.3, 12.2], "log10_prefactor": 12.1}, {"step": "Ir* → Ir(s)", "reaction_energy_eV": {"rev-vdW-DF2": -0.85, "r²SCAN+rVV10": -0.91, "optB88-vdW": -0.74, "RPBE": -0.7}}]}]}, "competing_reactions": {"fastest_steps_of_each_reactant_and_ligand": {"Ir(MeCp)(chd)*": [{"step": "Ir(MeCp)(chd)* → Ir(cyclo[CH2CHCHCHCHCH])(MeCp)* + H*", "note": "Its top is the highest of several saddles.", "rev-vdW-DF2": [-1.23, 0.22, 11.9, 12.0, 12.0], "r²SCAN+rVV10": [-1.51, 0.04, 13.0, 13.1, 13.1], "optB88-vdW": [-1.07, 0.42, 9.8, 10.2, 10.5], "RPBE": [-0.51, 0.82, 5.6, 6.7, 7.5], "bonds_at_the_saddle": "C–H 1.34 Å", "log10_prefactor": 13.9}, {"step": "Ir(MeCp)(chd)* → Ir(chd)* + (MeCp)*", "values": "as above"}, {"step": "Ir(MeCp)(chd)* → Ir(cyclo[C(CH2)CHCHCHCH])(chd)* + H*", "rev-vdW-DF2": [-1.39, 0.78, 5.8, 7.0, 7.9], "r²SCAN+rVV10": [-1.63, 0.74, 6.2, 7.4, 8.2], "optB88-vdW": [-1.29, 0.86, 5.0, 6.3, 7.3], "RPBE": [-0.93, 0.91, 4.4, 5.9, 6.9], "bonds_at_the_saddle": "C–H 1.37 Å", "log10_prefactor": 13.9}, {"step": "Ir(MeCp)(chd)* → Ir(MeCp)(chd)(g)", "rev-vdW-DF2": [4.62, 4.62, -29.2, -20.7, -14.7], "r²SCAN+rVV10": [5.21, 5.21, -35.6, -26.0, -19.2], "optB88-vdW": [4.53, 4.53, -28.2, -19.9, -14.1], "RPBE": [1.92, 1.92, -0.5, 3.0, 5.4], "log10_prefactor": 19.9}], "CH3OH*": [{"step": "CH3OH* → CH3OH(g)", "rev-vdW-DF2": [0.76, 0.76, 8.8, 10.0, 10.9], "r²SCAN+rVV10": [0.93, 0.93, 6.9, 8.5, 9.5], "optB88-vdW": [0.78, 0.78, 8.5, 9.8, 10.7], "RPBE": [0.13, 0.13, 13.0, 13.1, 13.1], "log10_prefactor": 16.7}, {"step": "CH3OH* → CH3O* + H*", "rev-vdW-DF2": [-0.47, 0.49, 9.1, 9.7, 10.1], "r²SCAN+rVV10": [-0.6, 0.49, 9.1, 9.7, 10.1], "optB88-vdW": [-0.45, 0.54, 8.5, 9.2, 9.7], "RPBE": [-0.26, 0.68, 7.1, 8.1, 8.7], "bonds_at_the_saddle": "O–H 1.28 Å", "log10_prefactor": 14.0}, {"step": "CH3OH* → CH2OH* + H*", "rev-vdW-DF2": [-0.49, 0.53, 7.7, 8.4, 8.9], "r²SCAN+rVV10": [-0.62, 0.48, 8.2, 8.8, 9.3], "optB88-vdW": [-0.41, 0.63, 6.6, 7.5, 8.1], "RPBE": [-0.27, 0.72, 5.6, 6.7, 7.5], "bonds_at_the_saddle": "C–H 1.38 Å", "log10_prefactor": 13.1}], "(MeCp)*": [{"step": "(MeCp)* → cyclo[C(CH2)CHCHCHCH]* + H*", "values": "as above"}], "chd*": [{"step": "chd* → cyclo[CH2CHCHCHCHCH]* + H*", "rev-vdW-DF2": [-0.93, 0.12, 12.5, 12.6, 12.6], "r²SCAN+rVV10": [-1.1, 0.04, 13.0, 13.1, 13.1], "optB88-vdW": [-0.86, 0.19, 11.8, 12.0, 12.1], "RPBE": [-0.76, 0.24, 11.3, 11.6, 11.8], "bonds_at_the_saddle": "C–H 1.39 Å", "log10_prefactor": 13.7}, {"step": "chd* → chd(g)", "rev-vdW-DF2": [2.98, 2.98, -13.1, -7.6, -3.8], "r²SCAN+rVV10": [3.4, 3.4, -17.4, -11.2, -6.8], "optB88-vdW": [2.84, 2.84, -11.6, -6.3, -2.7], "RPBE": [1.36, 1.36, 4.2, 6.7, 8.4], "log10_prefactor": 18.7}]}, "the_precursor_alone": {"about": "One dose and purge of the precursor on the clean face at 400 °C, in rev-vdW-DF2's simulation.", "gases_given_off_less_taken_up_per_nm2": {"H2(g)": 11, "Ir(MeCp)(chd)(g)": -2.8, "C6H6(g)": 2.7, "cyclo[C(CH2)CHCHCHCH](g)": 0.07}, "left_on_each_nm2": {"CCHCC*": 3.9, "CCCHCHCC*": 0.22}, "one_of_its_routes": "Ir(MeCp)(chd)(g) → Ir(s) + C6H6(g) + 3/2 CCHCC* + 15/4 H2(g)", "steps": [{"step": "Ir(MeCp)(chd)(g) → Ir(MeCp)(chd)*", "values": "as above"}, {"step": "Ir(MeCp)(chd)* → Ir(cyclo[CH2CHCHCHCHCH])(MeCp)* + H*", "values": "as above"}, {"step": "Ir(cyclo[CH2CHCHCHCHCH])(MeCp)* → Ir(MeCp)* + cyclo[CH2CHCHCHCHCH]*", "rev-vdW-DF2": [-0.87, 0.41, 8.2, 9.0, 9.6], "r²SCAN+rVV10": [-0.87, 0.44, 7.9, 8.7, 9.3], "optB88-vdW": [-1.0, 0.37, 8.6, 9.3, 9.8], "RPBE": [-1.75, 0.37, 8.6, 9.3, 9.8], "bonds_at_the_saddle": "Ir–C 3.31 Å", "log10_prefactor": 12.6}, {"step": "Ir(MeCp)* → Ir(cyclo[C(CH2)CHCHCHCH])* + H*", "rev-vdW-DF2": [-0.53, 0.58, 6.7, 7.5, 8.0], "r²SCAN+rVV10": [-0.66, 0.55, 7.0, 7.7, 8.2], "optB88-vdW": [-0.38, 0.75, 4.9, 6.0, 6.8], "RPBE": [0.29, 1.29, -0.9, 1.2, 2.7], "bonds_at_the_saddle": "C–H 1.41 Å", "log10_prefactor": 12.6}, {"step": "Ir(cyclo[C(CH2)CHCHCHCH])* → Ir* + cyclo[C(CH2)CHCHCHCH]*", "rev-vdW-DF2": [0.02, 1.48, -2.6, 0.2, 2.2], "r²SCAN+rVV10": [0.04, 1.49, -2.7, 0.1, 2.1], "optB88-vdW": [-0.03, 1.45, -2.2, 0.5, 2.4], "RPBE": [0.0, 1.56, -3.5, -0.5, 1.5], "bonds_at_the_saddle": "Ir–C 2.76 Å", "log10_prefactor": 13.2}, {"step": "cyclo[CH2CHCHCHCHCH]* → C6H6* + H*", "values": "as above"}, {"step": "cyclo[C(CH2)CHCHCHCH]* → cyclo[C(CH)CHCHCHCH]* + H*", "rev-vdW-DF2": [0.1, 0.78, 6.2, 7.4, 8.2], "r²SCAN+rVV10": [0.04, 0.77, 6.3, 7.4, 8.3], "optB88-vdW": [0.23, 0.91, 4.8, 6.2, 7.2], "RPBE": [0.24, 0.91, 4.8, 6.2, 7.2], "bonds_at_the_saddle": "C–H 1.53 Å", "log10_prefactor": 14.2}, {"step": "C6H6* → C6H6(g)", "values": "as above"}, {"step": "cyclo[C(CH)CHCHCHCH]* → CHCHCHCHCCH*", "rev-vdW-DF2": [-0.37, 0.8, 5.0, 6.4, 7.4], "r²SCAN+rVV10": [-0.49, 0.8, 5.0, 6.5, 7.5], "optB88-vdW": [-0.37, 0.82, 4.7, 6.2, 7.3], "RPBE": [-0.37, 0.81, 4.9, 6.3, 7.4], "bonds_at_the_saddle": "C–C 1.97 Å", "log10_prefactor": 13.5}, {"step": "CHCHCHCHCCH* → CHCHCCHCCH* + H*", "rev-vdW-DF2": [-0.09, 7.7, 8.7, 9.4], "r²SCAN+rVV10": [-0.19, 0.64, 8.1, 9.0, 9.7], "optB88-vdW": [-0.01, 0.78, 6.6, 7.8, 8.7], "RPBE": [-0.01, 0.75, 6.9, 8.0, 8.8], "bonds_at_the_saddle": "C–H 1.39 Å", "log10_prefactor": 14.6}, {"step": "CHCHCCHCCH* → CHCHCCHCC* + H*", "rev-vdW-DF2": [0.18, 0.94, 4.5, 6.1, 7.2], "r²SCAN+rVV10": [0.07, 0.92, 4.7, 6.2, 7.3], "optB88-vdW": [0.25, 1.0, 3.9, 5.5, 6.7], "RPBE": [0.23, 0.98, 4.1, 5.7, 6.9], "bonds_at_the_saddle": "C–H 1.48 Å", "log10_prefactor": 14.3}, {"step": "CHCHCCHCC* → CCHCC* + C2H2*", "rev-vdW-DF2": [0.06, 1.3, -0.1, 2.2, 3.9], "r²SCAN+rVV10": [0.03, 1.33, -0.4, 2.0, 3.6], "optB88-vdW": [0.06, 1.31, -0.2, 2.1, 3.8], "RPBE": [0.02, 1.31, -0.2, 2.1, 3.8], "bonds_at_the_saddle": "C–C 2.07 Å", "log10_prefactor": 13.6}, {"step": "C2H2* → CHC* + H*", "rev-vdW-DF2": [0.21, 0.94, 4.5, 6.1, 7.2], "r²SCAN+rVV10": [0.11, 0.92, 4.7, 6.2, 7.3], "optB88-vdW": [0.27, 1.0, 3.9, 5.6, 6.8], "RPBE": [0.26, 0.98, 4.1, 5.7, 6.9], "bonds_at_the_saddle": "C–H 1.47 Å", "log10_prefactor": 14.3}, {"step": "CHC* → C2* + H*", "times": "1/2", "rev-vdW-DF2": [0.73, 1.34, 0.0, 2.3, 3.9], "r²SCAN+rVV10": [0.7, 1.37, -0.4, 2.0, 3.7], "optB88-vdW": [0.73, 1.35, -0.1, 2.2, 3.9], "RPBE": [0.8, 1.4, -0.7, 1.7, 3.4], "bonds_at_the_saddle": "C–H 1.58 Å", "log10_prefactor": 14.1}, {"step": "CHC* + C2* → CCHCC*", "times": "1/2", "rev-vdW-DF2": [-0.15, 1.32, -1.1, 1.3, 3.0], "r²SCAN+rVV10": [-0.13, 1.36, -1.7, 0.9, 2.7], "optB88-vdW": [-0.12, 1.32, -1.2, 1.3, 3.0], "RPBE": [-0.13, 1.35, -1.6, 1.0, 2.8], "bonds_at_the_saddle": "C–C 2.11 Å", "log10_prefactor": 12.9}, {"step": "2 H* → H2*, with no saddle by assumption", "times": "15/4", "values": "as above"}, {"step": "H2* → H2(g)", "times": "15/4", "values": "as above"}, {"step": "Ir* → Ir(s)", "values": "as above"}]}, "by_thermodynamics": {"about": "Each reactant's most favourable overall reaction by itself or with the film, whatever its rate, among the calculated solids and this network's gases, by rev-vdW-DF2's free energy at 300 °C.", "Ir(MeCp)(chd)": {"reaction": "Ir(MeCp)(chd)(g) → Ir(s) + 33/4 C(s) + 15/4 CH4(g)", "electronic energy, and free energy at 200, 300 and 400 °C with each gas at 1 bar, in eV": {"rev-vdW-DF2": [-5.45, -7.22, -7.55, -7.87], "r²SCAN+rVV10": [-5.63, -7.41, -7.73, -8.05], "optB88-vdW": [-5.64, -7.41, -7.74, -8.06], "RPBE": [-4.45, -6.23, -6.56, -6.87]}, "agreement": "The functionals agree on the sign at 300 °C, where they differ by up to 1.18 eV, or 16% of its mean size."}, "CH3OH": {"reaction": "CH3OH(g) → 1/4 CO2(g) + 3/4 CH4(g) + 1/2 H2O(g)", "electronic energy, and free energy at 200, 300 and 400 °C with each gas at 1 bar, in eV": {"rev-vdW-DF2": [-0.68, -0.99, -1.04, -1.09], "r²SCAN+rVV10": [-0.7, -1.01, -1.06, -1.11], "optB88-vdW": [-0.68, -0.99, -1.04, -1.1], "RPBE": [-0.78, -1.09, -1.15, -1.2]}, "agreement": "The functionals agree on the sign at 300 °C, where they differ by up to 0.11 eV, or 10% of its mean size."}}, "decomposition_in_the_gas": {"method": "Single points in Gaussian bases in our DFT code, on PBE0-D3(BJ) structures, for the single steps that a search with the learned potential OrbMol-v2 found likeliest. Saddles have transition-state theory's rates, and bonds that break without one a ceiling, from rejoining at every collision. The rates are for 10 Pa of the vapour in 100 Pa of N2, and are forward ones alone, so less is lost where the products rejoin. Surfaces, chains and routes of several steps aren't counted, and can be far faster. Against 5 measured rates of silanes' and aluminium alkyls' eliminations at high pressure, the rates were off by a mean factor of 18.1 in ωB97M-V, 19.8 in PBE0-D3(BJ) and 86.0 in r²SCAN-D4. As free-energy barriers, in ωB97M-V, 8 differences between them of over 0.2 eV (0.68 on average) were 29% off, and 100% had the right sign. So ωB97M-V missed our pass mark (tenfold, with differences under 50% off and 85% right in sign). No transition metal's rate was checked, nor the slowing at low pressure. These rates aren't in the simulation.", "Ir(MeCp)(chd)": {"fastest_at_400_°C": "Ir(MeCp)(chd) → IrH(chd) + cyclo[C(CH2)CHCHCHCH]", "doubts": ["A cyclic diene can pass its hydrogens to the metal and on to another ligand, or lose them as H2, in several steps, which the total lacks."], "log10 of a ceiling on the calculated channels' forward rate per second at 200, 300 and 400 °C": {"ωB97M-V": [-22.2, -14.9, -9.7], "PBE0-D3(BJ)": [-22.1, -14.8, -9.7], "r²SCAN-D4": [-19.7, -12.8, -7.9], "ωB97M(2)": [-24.3, -16.7, -11.3], "CCSD(T)": [-21.0, -13.8, -8.8]}}, "CH3OH": {"fastest_at_400_°C": "CH3OH → CH3 + OH", "log10 of a ceiling on the calculated channels' forward rate per second at 200, 300 and 400 °C": {"ωB97M-V": [-27.2, -20.1, -15.0], "PBE0-D3(BJ)": [-26.3, -19.3, -14.4], "r²SCAN-D4": [-24.5, -17.9, -13.2], "ωB97M(2)": [-27.5, -20.3, -15.2], "CCSD(T)": [-26.8, -19.7, -14.8]}}}}, "simulated_growth": {"about": "Simulated every 25 °C. Growth is the metal's atoms a nm² in the last cycle, and counts from 0.15. It's unlimited, as in chemical vapour deposition, if it's over 30 or if a dose of the precursor by itself still deposits over a quarter as much after 200 to 1,900 s of it, on the shared steps, which lack any traps or routes that this cycle's add. That deposit may then still be changing, by tenfold or more. What one reactant deposits otherwise is named at about that share, and etching is a net loss of the metal. Such rates assume an endless supply of gas. Self-limited growth needn't be saturated, since the cycle may clear the residues that stop a reactant by itself. A window is where growth is self-limited, the metal's share of the deposit is within 9 at.% of the film's, the precursor doesn't go on depositing with its residues, and no foreign solid is named. One is named only if it's favoured at the end of every dose (in unlimited growth, of the precursor's), among the elements and the incomplete set of compounds, nearly all binary, that were calculated. The face also has to hold over one atom a nm² of each of its foreign elements, even if only in whole ligands, so a solid may be favoured within a window too. Of several, the one that gains most for each of its atoms is named, though another may be more stable. Where the cycles swing, and no solid passes that test in all of them, one that passes it in over half of them is named. All four functionals put every checked deposition from a halide, a carbonyl or RuO4 too far uphill, by about half of its enthalpy's mean size, so a lack of growth, or etching, may be false even where they agree.", "doubt": "As the precursor lands, a ligand already lets go of much of its hold on the metal, so its binding includes that, and its first barriers aren't those of the whole molecule. Whether a search finds such a form is partly chance, and can make similar precursors' binding differ by over 2 eV. The precursor's carbon has no sink in the model's main runs, so any that stays shuts the face, and limits the growth by assumption. A lack of deposition by the precursor alone, or a window's upper end, is therefore no sign that it's stable. In the other limit, if its carbon can also become graphite with no barrier, which may be too easy, the precursor alone first goes on depositing at 325 °C in rev-vdW-DF2. Only bare C atoms and chains become graphite, so any other fragments can jam the face, and delay that by over 100 K. At 150 to 175 °C in optB88-vdW the cycles don't settle, but swing, and their mean is given. Such swings need the model's uniform layer, and may not be real.", "rev-vdW-DF2": {"outcomes": {"50 to 625 °C": "no growth of Ir, with solid C favoured", "650 °C": "self-limited growth, with solid C favoured"}, "°C": [100, 150, 200, 250, 300, 350, 400], "Ir in a cycle": [0, 0, 0, 0, 0, 0, 0.01], "Ir from the precursor alone, with no sink for its carbon": [0, 0, 0.018, 0, 0, 0, 0], "Ir from the precursor alone, if its residues can form solids, and its carbon graphite, with no barrier": [0, 0, 0.028, 0, 0.027, 4.4, 5.9], "still_changing_in_the_last_cycle": "450 to 475 and 600 °C", "C left in broken ligands by its first dose": [4.0, 4.1, 7.0, 14, 17, 17, 17], "at_400_°C_where_the_cycles_give_no_growth": {"left_on_each_nm2": {"CCCHCHCC*": 2.3, "CCHCC*": 1.2, "C*": 0.23}, "most_limiting_step": "None was confirmed. Making Ir(MeCp)(chd)* → Ir(chd)* + (MeCp)* ten times faster both ways raises the growth a few cycles later from 0.009 to 0.025, the most of 25 tried that pile up no residue, but that gain fades. Over the last 20 of 200 more cycles the mean growth is 0.0032 with that haste, and 0.0017 without. No other step was followed so long."}}, "r²SCAN+rVV10": {"outcomes": {"50 to 650 °C": "no growth of Ir, with solid C favoured"}, "°C": [100, 150, 200, 250, 300, 350, 400], "Ir in a cycle": [0, 0, 0, 0, 0, 0, 0], "Ir from the precursor alone, with no sink for its carbon": [0, 0, 0.017, 0, 0, 0, 0], "Ir from the precursor alone, if its residues can form solids, and its carbon graphite, with no barrier": [0, 0, 0.021, 0, 0, 4.1, 4.6], "still_changing_in_the_last_cycle": "200 °C", "C left in broken ligands by its first dose": [7.3, 5.0, 4.5, 9.2, 17, 17, 17], "at_400_°C_where_the_cycles_give_no_growth": {"left_on_each_nm2": {"CCHCC*": 3.4, "CCCHCHCC*": 0.62, "CCHCHC*": 0.055}, "most_limiting_step": "cyclo[C(CH2)CHCHCHCH]* → cyclo[C(CH2)CHCHCHCH](g), in the dose and purge of Ir(MeCp)(chd). Its barrier on the bare face is 4.88 eV. Made ten times faster both ways, it raises the growth a few cycles later from 0.00075 to 0.0027, the most of 1 tried that pile up no residue. Over the last 20 of 200 more cycles the mean growth is 0.0025 with that haste, and 0.00067 without."}}, "optB88-vdW": {"outcomes": {"50 to 475 °C": "no growth of Ir, with solid C favoured", "500 to 650 °C": "unlimited growth, with solid C favoured"}, "°C": [100, 150, 200, 250, 300, 350, 400], "Ir in a cycle": [0, 0.0099, 0, 0, 0, 0.066, 0.085], "Ir from the precursor alone, with no sink for its carbon": [0, 0, 0.018, 0, 0, 0, 0], "Ir from the precursor alone, if its residues can form solids, and its carbon graphite, with no barrier": [0, 0, 0.026, 0.028, 7.0, 6.9, 12], "still_changing_in_the_last_cycle": "375 to 425 °C", "earlier_cycles_that_did_grow_where_the_last_doesn't,_if_ten_or_more": {"200 °C": 38, "375 °C": 83, "400 °C": 55}, "where_the_layer_swings_from_cycle_to_cycle_so_that_the_last_ones'_mean_is_given": "150 to 175 °C", "C left in broken ligands by its first dose": [0.49, 1.3, 2.1, 15, 17, 17, 17], "at_400_°C_where_the_cycles_give_no_growth": {"left_on_each_nm2": {"CCCHCHCC*": 2.9, "CCHCC*": 0.52, "C*": 0.12}, "most_limiting_step": "None was confirmed. Making Ir(MeCp)(chd)* → Ir(chd)* + (MeCp)* ten times faster both ways raises the growth a few cycles later from 0.078 to 0.35, the most of 14 tried that pile up no residue, but that gain fades. Over the last 20 of 200 more cycles the mean growth is 0.038 with that haste, and 0.02 without. No other step was followed so long."}}, "RPBE": {"outcomes": {"50 to 650 °C": "no growth of Ir, with solid C favoured"}, "°C": [100, 150, 200, 250, 300, 350, 400], "Ir in a cycle": [0, 0, 0.0084, 0, 0, 0, 0], "Ir from the precursor alone, with no sink for its carbon": [0, 0, 0.014, 0.011, 0, 0, 0], "Ir from the precursor alone, if its residues can form solids, and its carbon graphite, with no barrier": [0, 0, 0.021, 0.091, 2.8, 10, 84], "C left in broken ligands by its first dose": [8.3, 8.3, 8.2, 7.9, 9.0, 9.5, 8.4], "at_400_°C_where_the_cycles_give_no_growth": {"left_on_each_nm2": {"C*": 5.7, "CCHCC*": 0.66}}}, "rev-vdW-DF2, if every adsorbate crowds every other": {"50 to 625 °C": "no growth of Ir, with solid C favoured", "650 °C": "unlimited growth, with solid C favoured"}}, "one_simulated_cycle": {"about": "Cycle 63 of rev-vdW-DF2's simulation at 650 °C, on each nm². Only the largest amounts are given.", "doses": [{"dose": "Ir(MeCp)(chd)", "gases_given_off_less_taken_up": {"H2(g)": 0.25, "Ir(MeCp)(chd)(g)": -0.15, "C6H6(g)": 0.15, "cyclo[C(CH2)CHCHCHCH](g)": 0.14}, "left_after_its_purge": {"C*": 4.7, "CCHCC*": 1.1, "C2*": 0.13, "CCCHCHCC*": 0.1}}, {"dose": "CH3OH", "gases_given_off_less_taken_up": {"H2(g)": 7.3, "CH3OH(g)": -5.5, "HCHO(g)": 3.7, "CO(g)": 1.8, "C2H2(g)": 0.032}, "left_after_its_purge": {"C*": 4.8, "CCHCC*": 1.0, "C2*": 0.13, "CCCHCHCC*": 0.1}}]}, "simulated_window_up_to_400_°C": {"rev-vdW-DF2": "none", "r²SCAN+rVV10": "none", "optB88-vdW": "none", "RPBE": "none", "agreement": "No functional has one.", "rev-vdW-DF2, if every adsorbate crowds every other": "none", "rev-vdW-DF2, if the steps whose tops weren't found have no barrier": "none"}}